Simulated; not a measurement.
{"formula": "Zr6Co23", "space_group": "Fm-3m", "property": "magnetocrystalline anisotropy and orbital moments", "method": {"name": "r²SCAN with spin–orbit coupling, by second variation with a local stand-in for r²SCAN's exchange–correlation kernel in the spins' response", "program": "dft", "known_error": "We haven't tested its orbital moments against measurements."}, "notes": ["Orbital moments are means over a site's atoms, within atomic spheres, in second variation, and positive where parallel to the atom's spin.", "The finest k-mesh has 125 points, with 205 empty bands and a smearing of 0.1 eV.", "An element's sites are numbered as they come in the structure.", "The remaining notes are on the crystal's structure and ground state.", "r²SCAN can give a metal moments that are too large, or that the real one lacks, and can choose the wrong order."], "structure": {"cell": {"a": 11.482}, "sites": [["Zr", "24e", 0.2884, 0, 0], ["Co", "4a", 0, 0, 0], ["Co", "24d", 0, 0.25, 0.25], ["Co", "32f", 0.1221, 0.1221, 0.1221], ["Co", "32f", 0.3259, 0.3259, 0.3259]], "relaxed_in": "r²SCAN", "starting_structure": "a measured one from the Crystallography Open Database"}, "values": {"anisotropy_constant_MJ_per_m3": null, "spin_magnetisation_T": 1.02, "orbital_moments_μB": {"spins along a": {"Zr": -0.014, "Co1": 0.065, "Co2": 0.076, "Co3": 0.073, "Co4": 0.056}}}, "ground_state": {"method": "r²SCAN", "program": "dft", "energy_above_hull_meV_per_atom": 0, "magnetic_order": "ferromagnetic"}, "notes_on_the_results": {"notes": ["Spin–orbit coupling is added to the collinear state by second variation. In r²SCAN the spin moments within atomic spheres are Zr −0.32, Co1 2.14, Co2 1.90, Co3 1.71, Co4 1.54 μB.", "The crystal and its order are cubic, so to second order in the coupling no direction is favoured. The fourth-order constant that is left isn't calculated. In a metal it is usually some hundredths of a MJ/m³, but can be much more where an atom has a large orbital moment."]}, "run_times": {"this_property": ["r²SCAN single point with force-theorem magnetic anisotropy (29 atoms, 5×5×5 k-mesh, spin-polarised): 1.7 min on 16 vCPUs (AMD EPYC)."]}}